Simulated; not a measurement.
{"formula": "C30H22", "space_group": "P-1", "property": "refractive index and optical absorption", "method": {"name": "r²SCAN+rVV10 by independent particles, moved to HSE06's gap, without excitons, local fields, phonons or spin–orbit coupling", "program": "dft", "known_error": "In our tests on three crystals of molecules or rare-gas atoms the refractive index was 6 to 9% too high, partly because their relaxed cells are denser than the measured ones."}, "notes": ["Local fields, which are strong in a molecule or a molecular ion, would lower the index most along its bonds, and can halve the birefringence.", "The onsets rest on HSE06's gap, which is too narrow in such crystals, and leave out excitons, which lower a real edge and so take back much of that error, or reverse it. In our two tests, that gap lay 0.3 and 0.4 eV above the measured edge of absorption.", "Coordinates of k are in the reciprocal axes of the conventional cell.", "The remaining notes are on the crystal's structure and ground state.", "In a crystal of molecules, the gap in r²SCAN+rVV10 was typically 35 to 45% narrower than by G₀W₀ in our tests."], "values": {"refractive_index_at_long_wavelengths": 1.84, "electronic_permittivity": 3.38, "refractive_index_at_589_nm": 1.91, "refractive_index_at_589_nm_by_polarisation": {"at 46° from b": 1.69, "at 37° from a": 1.98, "at 29° from c": 2.04}, "birefringence_at_long_wavelengths": 0.297, "birefringence_at_589_nm": 0.347, "abbe_number": 16, "onset_of_direct_absorption_at_1_per_μm_eV": 4.07, "onset_above_band_gap_eV": 0.12, "onset_of_direct_absorption_at_10_per_μm_eV": 4.07, "direct_absorption_at_589_nm_per_μm": 0, "efficiency_of_an_ideal_solar_cell_0.5_μm_thick_by_direct_absorption_percent": 0.0}, "structure": {"cell": {"a": 5.945, "b": 8.322, "c": 10.621, "alpha": 105.59, "beta": 92.02, "gamma": 93.05}, "sites": [["C", "2i", 0.0125, 0.3467, 0.3124], ["C", "2i", 0.0908, 0.2952, 0.0845], ["C", "2i", 0.1151, 0.6428, 0.9386], ["C", "2i", 0.1542, 0.2904, 0.2106], ["C", "2i", 0.151, 0.0676, 0.7122], ["C", "2i", 0.1937, 0.5897, 0.7094], ["C", "2i", 0.1952, 0.1865, 0.6448], ["C", "2i", 0.2555, 0.5848, 0.8368], ["C", "2i", 0.3225, 0.0239, 0.787], ["C", "2i", 0.3471, 0.5382, 0.6013], ["C", "2i", 0.3912, 0.6458, 0.523], ["C", "2i", 0.4119, 0.2623, 0.6495], ["C", "2i", 0.4162, 0.7843, 0.2772], ["C", "2i", 0.4583, 0.3885, 0.5769], ["C", "2i", 0.4612, 0.9016, 0.2079], ["H", "2i", -0.0172, 0.0083, 0.7061], ["H", "2i", 0.0636, 0.3431, 0.4105], ["H", "2i", 0.0607, 0.2209, 0.5873], ["H", "2i", 0.1656, 0.6382, 0.0365], ["H", "2i", 0.2007, 0.2519, 0.0046], ["H", "2i", 0.2481, 0.7244, 0.2721], ["H", "2i", 0.3146, 0.2437, 0.2306], ["H", "2i", 0.2867, 0.9321, 0.8405], ["H", "2i", 0.3136, 0.7647, 0.5448], ["H", "2i", 0.3272, 0.9335, 0.1488], ["H", "2i", 0.4159, 0.5375, 0.8561]], "relaxed_in": "r²SCAN+rVV10", "starting_structure": "a measured one from the Crystallography Open Database"}, "ground_state": {"method": "r²SCAN+rVV10", "program": "dft", "energy_above_hull_meV_per_atom": 158, "magnetic_order": "none"}, "notes_on_the_results": {"notes": ["Every transition is moved up by 0.66 eV, which makes the least direct gap 4.07 eV, as in HSE06. The band gap in HSE06 is 3.95 eV, and without phonons nothing is absorbed between the two.", "The transition across r²SCAN+rVV10's least direct gap, at a point near k = (0.21, 0.38, 0.2), is allowed: its Kane energy 2|p|²/m is 1.35 eV, as a mean over polarisations.", "Some polarisation reaches 1 per μm at 4.07 eV, and at 4.71 eV all of them do, a spread of 0.64 eV. The first polarisation lies at 50° from a and the last at 31° from b, 31° apart.", "Up to 11 eV, the mean ε₂, smoothed by 0.1 eV, has peaks of 3.5 at 4.2 eV, 3.0 at 4.7 eV, 6.1 at 6.0 eV and 0.94 at 7.6 eV."]}, "run_times": {"this_property": ["HSE06 single point with band energies (52 atoms, 12 k-points, bands at 7 k-points): 15 s on 16 vCPUs (AMD EPYC).", "r²SCAN+rVV10 single point with independent-particle optics (52 atoms, 36 k-points, 18-point k-mesh for the optics, 195 bands, k·p interpolation between the k-points): 31 s on 16 vCPUs (AMD EPYC).", "r²SCAN+rVV10 single point with independent-particle optics (52 atoms, 36 k-points, 1 k-point for the optics, 73 empty bands): 21 s on 16 vCPUs (AMD EPYC).", "Together these used 18 vCPU-minutes."]}}